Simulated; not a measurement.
{"formula": "C5H8BrCuF2NO2", "space_group": "P2_1/m", "property": "relaxed structure and formation energy", "method": {"name": "r²SCAN+rVV10", "program": "dft", "known_error": "On molecular and organic crystals with hydrogen in our tests, none with a Hubbard U, it put 14 formation energies 0.1 eV per atom below their measured enthalpies, and made volumes 5% too small, on average. Its competing phases and elements may have used any of our builds. Put on one zero, their energies agreed within 0.13 meV per atom in nine of ten, but about one magnetic run in fifty ended in another state."}, "notes": ["The hull is built from a list of measured and predicted phases of these elements, in the same method. Most of those were relaxed by a learned potential and then loosely by DFT, which in a few left the potential's cell as it was.", "In our tests the cohesive energies of 22 transition metals missed by 0.4 eV per atom on average, and a compound carries its elements' errors in proportion.", "The formation energy leaves out zero-point energy, which matters with so much hydrogen.", "The cohesive energy is relative to free atoms, and not to free molecules.", "An organic compound can lie far above the hull and still keep, since its bonds change only over high barriers.", "The groups are judged by their atoms' distances, and leave out bonds to metals.", "A label such as H1 counts that element's sites, in the structure's order.", "Our list of phases has no other structure of this formula, so none was compared.", "r²SCAN binds monovalent Cu in oxides too weakly against divalent Cu and the metal, by about 0.1 eV for each Cu atom in our test against measurement. So it makes Cu₂O unstable against CuO and Cu, though the real one is stable. r²SCAN binds monovalent Cu in halides too weakly against divalent Cu and the metal, by 0.3 to 0.5 eV for each Cu atom in our tests against measurement. So it makes the real CuCl, CuBr and CuI unstable, and halides with less Cu too stable.", "Without a U, the gap in r²SCAN+rVV10 of a compound with moments on an open d shell can be several times too narrow.", "r²SCAN+rVV10 can choose the wrong magnetic order, or give one to a crystal that really has none."], "structure": {"cell": {"a": 7.688, "b": 6.59, "c": 8.457, "beta": 105.67}, "sites": [["N", "2e", 0.136, 0.25, 0.1556], ["H", "2e", 0.308, 0.25, 0.8305], ["H", "2e", 0.3979, 0.25, 0.1391], ["H", "2e", 0.8659, 0.25, 0.1515], ["H", "2e", 0.984, 0.25, 0.6809], ["H", "4f", 0.1749, 0.569, 0.5784], ["H", "4f", 0.3791, 0.5688, 0.5775], ["Cu", "2e", 0.2196, 0.25, 0.4017], ["C", "2e", 0.0259, 0.25, 0.8141], ["C", "2e", 0.2076, 0.25, 0.8983], ["C", "2e", 0.258, 0.25, 0.0681], ["C", "2e", 0.9015, 0.25, 0.9062], ["C", "2e", 0.9594, 0.25, 0.0762], ["O", "4f", 0.2765, 0.0204, 0.5772], ["Br", "2e", 0.6523, 0.25, 0.7992], ["F", "2e", 0.4649, 0.25, 0.403], ["F", "2e", 0.9783, 0.25, 0.4185]], "relaxed_in": "r²SCAN+rVV10", "before_relaxation": {"source": "a measured one from the Crystallography Open Database", "space_group": "P2_1/m", "cell": {"a": 7.71, "b": 6.769, "c": 8.546, "beta": 105.24}, "sites": [["N", "2e", 0.1382, 0.25, 0.159], ["H", "2e", 0.2983, 0.25, 0.8447], ["H", "2e", 0.3838, 0.25, 0.1255], ["H", "2e", 0.8752, 0.25, 0.1413], ["H", "2e", 0.9926, 0.25, 0.7049], ["H", "4f", 0.1873, 0.5692, 0.5775], ["H", "4f", 0.3656, 0.5624, 0.5916], ["Cu", "2e", 0.2225, 0.25, 0.4077], ["C", "2e", 0.0296, 0.25, 0.82], ["C", "2e", 0.209, 0.25, 0.9029], ["C", "2e", 0.2594, 0.25, 0.0707], ["C", "2e", 0.9047, 0.25, 0.9122], ["C", "2e", 0.962, 0.25, 0.0803], ["O", "4f", 0.2743, 0.0166, 0.5715], ["Br", "2e", 0.6567, 0.25, 0.8083], ["F", "2e", 0.4659, 0.25, 0.4055], ["F", "2e", 0.9811, 0.25, 0.4216]]}}, "values": {"formation_energy_eV_per_atom": -0.594, "energy_above_hull_meV_per_atom": 209, "cohesive_energy_eV_per_atom": 4.35, "band_gap_eV": 2.0, "gap_is_direct": false, "least_direct_gap_eV": 2.01, "density_g_per_cm3": 2.38, "volume_Å3_per_atom": 10.31, "magnetic_order": "antiferromagnetic", "kind_of_order_is_decided_in_this_method": true, "net_moment_μB_per_formula_unit": 0.0, "covalent_groups_of_non_metals_per_formula_unit": {"C5H4BrN": 1, "H2O": 2}, "dimensions_of_bonding": 0, "is_polar": false, "nearest_neighbours_Å": {"H–O": 0.98, "H–C": 1.08, "N–C": 1.34, "C–C": 1.38, "H–F": 1.67, "Cu–F": 1.88, "C–Br": 1.89}, "neighbours": {"N": "2 C at 1.34 Å (119° apart) and 1 Cu at 2.01 Å", "H1, H2, H3 and H4": "1 C at 1.08 Å", "H5 and H6": "1 O at 0.98 Å, facing 1 F at 1.67 to 1.68 Å (O–H···F 169 to 172°)", "Cu": "2 F at 1.88 and 1.90 Å, 1 N at 2.01 Å and 2 O at 2.08 Å [distorted CuF₂NO₂ trigonal bipyramid]", "C1 and C2": "1 H at 1.08 Å and 2 C at 1.38 to 1.39 Å (C–C–C 118 to 120°)", "C3 and C5": "1 H at 1.08 Å, 1 N at 1.34 Å and 1 C at 1.38 to 1.39 Å (N–C–C 121 to 122°)", "C4": "2 C at 1.39 Å (120° apart) and 1 Br at 1.89 Å", "O": "2 H at 0.98 Å (106° apart) and 1 Cu at 2.08 Å", "Br": "1 C at 1.89 Å", "F1 and F2": "2 H at 1.67 to 1.68 Å (bonded to other atoms) and 1 Cu at 1.88 to 1.90 Å"}, "lowest_mixture_of_other_formulas": [{"formula": "(H3O)F", "space_group": "Pnma", "share_of_atoms": 0.3, "formation_energy_eV_per_atom": -1.363, "structure_is_from": "the Materials Project"}, {"formula": "C", "share_of_atoms": 0.23}, {"formula": "NH4Br", "space_group": "P-43m", "share_of_atoms": 0.18, "formation_energy_eV_per_atom": -0.6, "structure_is_from": "the Materials Project"}, {"formula": "NH4HF2", "space_group": "Pmna", "share_of_atoms": 0.16, "formation_energy_eV_per_atom": -1.183, "structure_is_from": "the Materials Project"}, {"formula": "CO2", "space_group": "Pa-3", "share_of_atoms": 0.06, "formation_energy_eV_per_atom": -1.384, "structure_is_from": "the Materials Project"}, {"formula": "Cu3Br4", "space_group": "P-43m", "share_of_atoms": 0.035, "formation_energy_eV_per_atom": -0.405, "structure_is_from": "OQMD"}, {"formula": "Cu", "share_of_atoms": 0.035}], "energy_above_that_mixture_meV_per_atom": 209}, "measured": ["Measured at 89 K: a = 7.710 Å, b = 6.769 Å, c = 8.546 Å and β = 105.24° (Awwadi et al., CrystEngComm, 2012; COD 7208676). The relaxed volume is 4.1% smaller. In the measured cell, the relaxed fractional coordinates put every atom but H within 0.08 Å of its measured place, and every H within 0.20 Å. A measured place of H is often rough, above all where it was found with X-rays, which hardly see H and put it too near the atom that it is bonded to.", "Measured: volume 10.76 Å³/atom (89 K, diffraction)."], "notes_on_the_results": {"notes": ["DFT reaches this structure both by itself and after a learned potential has taken the relaxation's first steps. No distortion of lower symmetry was looked for, except any that an order of spins or orbitals brings, so the crystal may be unstable against one.", "The strongest bonds, judged by their lengths, form separate CuC₅O₂NH₈BrF₂ groups, and the shortest contact between those is H–F at 1.67 Å. Between atoms other than H it is O–F at 2.64 Å.", "The formation energy is relative to N₂ molecules, H₂ molecules, fcc Cu, graphite, O₂ molecules, solid Br₂ and F₂ molecules.", "The relaxed crystal is itself among the listed phases, and the Materials Project or the COD lists a sample in its space group.", "The band gap is indirect, from the zone-boundary point k = (0.5, 0.5, 0) to the zone-boundary point k = (0.5, 0, 0). The least direct gap lies at the zone-boundary point k = (0.5, 0, 0). Here k is in the reciprocal axes of the conventional cell."]}, "run_times": {"relaxation_and_ground_state": ["The learned potential PET-MAD, first guess at the structure, which DFT may not use (40 atoms): 34 s on 4 vCPUs (AMD EPYC).", "r²SCAN+rVV10 single point, 14 runs (spin-polarised): from 7 s (40 atoms, 18 k-points, light settings) to 14 s (80 atoms, 8 k-points, light settings) on 16 vCPUs (AMD EPYC), summing to 2.6 min.", "r²SCAN+rVV10 single point (40 atoms, 18 k-points, light settings): 9 s on 4 vCPUs (AMD EPYC).", "r²SCAN+rVV10 relaxation, 4 runs (40 atoms, spin-polarised): from 24 s (18 k-points, 7 steps) to 42 s (100 k-points, 2 steps) on 16 vCPUs (AMD EPYC), summing to 2.1 min.", "r²SCAN+rVV10 single point with band energies, 2 runs (40 atoms, 100 k-points, spin-polarised): 44 s (bands at 41 k-points) and 63 s (bands at 86 k-points) on 16 vCPUs (AMD EPYC).", "Together these used 1.8 vCPU-hours."]}}